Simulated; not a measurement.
{"formula": "C12H12Br4CuN2", "space_group": "P-1", "property": "band gap and magnetic moments under pressure", "method": {"name": "r²SCAN+rVV10, from cells of slightly less and more volume with the shape and atoms relaxed, at 0 K", "program": "dft", "known_error": "In our tests of r²SCAN on nine mostly stiff crystals without moments, the gap's dE/d ln V was on average 1.0 eV from the measured one and its dE/dP 7 meV per GPa, though a soft crystal's error per GPa can be many times that, and those tests say nothing of a magnet's slopes."}, "notes": ["Its molecules, chains or layers are only weakly bound to one another, so the modulus, and any slope per GPa, is rough.", "The remaining notes are on the crystal's structure and ground state.", "r²SCAN binds monovalent Cu in halides too weakly against divalent Cu and the metal, by 0.3 to 0.5 eV for each Cu atom in our tests against measurement. So it makes the real CuCl, CuBr and CuI unstable, and halides with less Cu too stable.", "Without a U, the gap in r²SCAN+rVV10 of a compound with moments on an open d shell can be several times too narrow.", "r²SCAN+rVV10 can choose the wrong magnetic order, or give one to a crystal that really has none."], "caution": "Some of these results are doubtful; see the notes after them.", "structure": {"cell": {"a": 6.305, "b": 7.347, "c": 9.439, "alpha": 104.86, "beta": 88.97, "gamma": 115.8}, "sites": [["N", "2i", 0.1148, 0.1428, 0.8448], ["H", "2i", 0.0821, 0.7241, 0.5654], ["H", "2i", 0.2788, 0.9673, 0.5357], ["H", "2i", 0.2799, 0.7348, 0.4279], ["H", "2i", 0.3109, 0.4452, 0.5531], ["H", "2i", 0.3916, 0.5102, 0.2506], ["H", "2i", 0.4654, 0.2842, 0.9328], ["Cu", "1a", 0, 0, 0], ["C", "2i", 0.0171, 0.2232, 0.6305], ["C", "2i", 0.0412, 0.8803, 0.2593], ["C", "2i", 0.1646, 0.8019, 0.4812], ["C", "2i", 0.2565, 0.3579, 0.6349], ["C", "2i", 0.3448, 0.2721, 0.8464], ["C", "2i", 0.4218, 0.3833, 0.7427], ["Br", "2i", 0.0712, 0.7062, 0.8628], ["Br", "2i", 0.361, 0.0614, 0.2457]], "relaxed_in": "r²SCAN+rVV10", "starting_structure": "a measured one from the Crystallography Open Database"}, "values": {"gap_slope_with_pressure_meV_per_GPa": -3.6, "gap_slope_with_log_volume_eV": 0.04, "least_direct_gap_slope_with_log_volume_eV": -0.01, "log_moment_slope_with_log_volume": null, "hydrostatic_bulk_modulus_GPa": 11.3}, "ground_state": {"method": "r²SCAN+rVV10", "program": "dft", "energy_above_hull_meV_per_atom": 237, "band_gap_eV": 1.23, "magnetic_order": "ferromagnetic", "kind_of_order_is_decided_in_this_method": false}, "notes_on_the_results": {"notes": ["With 2% less and more volume (steps of 0.02 in ln V), and the shape and atoms relaxed, in the same magnetic order, the pressure changes by +0.25 and −0.20 GPa, which is a bulk modulus of 11.3 GPa. Each 1% of volume changes a by 0.42%, b by 0.49% and c by 0.23%, and the angles too.", "The r²SCAN+rVV10 gap changes by −1 meV when squeezed and by +1 meV when stretched, so dE/d ln V is 0.04 eV and dE/dP is −3.6 meV per GPa.", "The least direct gap changes by 0 meV when squeezed and by 0 meV when stretched, so its dE/d ln V is −0.01 eV and its dE/dP is 0.5 meV per GPa.", "The moments are too weak for a slope, at 0.039 μB per atom. From the squeezed cell to the stretched one, the integral of the spin density's size is 0.039, 0.039 and 0.039 μB per atom.", "A slope of under 1 eV in the volume is within the method's error, so even its sign is unsure.", "The remaining notes are on the crystal's structure and ground state.", "The magnetic order is undecided, since the lowest states are too close to rank with confidence.", "The gap depends on the order: in r²SCAN+rVV10 and on the same k-points, another state, with opposed spins and no net moment, has a gap that is 0.08 eV wider."]}, "run_times": {"this_property": ["r²SCAN+rVV10 relaxation in a fixed cell, 11 runs (31 atoms, 100 k-points, spin-polarised): from 18 s (1 step) to 2.2 min (8 steps) on 16 vCPUs, summing to 17 min.", "r²SCAN+rVV10 single point with band energies, 3 runs (31 atoms, 100 k-points, bands at 79 k-points, spin-polarised): 22 to 44 s each on 16 vCPUs, summing to 1.7 min.", "Together these used 5.0 vCPU-hours."]}}